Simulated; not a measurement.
{"formula": "Tl3Pm2ErTe6", "space_group": "C2/m", "property": "vacancy", "of": {"defect": "Er vacancy", "charge": 0}, "method": {"name": "r²SCAN+rVV10 supercell, relaxed in a fixed cell", "program": "our DFT code", "known_error": "In 25 pure metals the vacancy's energy was 0.3 eV from the measured one on average and up to 1.1 eV off, and five vacancies other than O's in compounds with a gap were 0.2 to 1.1 eV too low; no alloy or metallic compound was checked, and of magnetic compounds only two oxides, whose O vacancies were 0.3 and 0.9 eV too high."}, "notes": ["Only the neutral defect was calculated, though in a crystal with a gap a charged one may cost less.", "The values leave out spin–orbit coupling.", "The remaining notes are on the crystal's structure and ground state.", "Pm and Er are calculated as trivalent, with their 4f electrons held in the core, so those moments and levels are left out. Their PAW files are pslibrary's, regenerated with an added f projector that was set by agreement with VASP.", "Without spin–orbit coupling, a narrow gap in r²SCAN+rVV10 of a compound of Sb, Te, Hg or Tl can be too wide as well as too narrow.", "With spin–orbit coupling a gap in r²SCAN+rVV10 is usually too narrow, so it needn't be nearer the real one than the gap without.", "The ground state's values with spin–orbit coupling are our DFT code's without it, plus the changes that VASP finds in r²SCAN, since our DFT code can't add it with our PAW files that hold 4f electrons in the core."], "caution": "The crystal's structure or ground state is in some doubt; see the notes after the results.", "values": {"formation_energy_with_its_atom_put_in_its_element_eV": null, "element_as": null, "change_of_net_moment_without_4f_moments_muB": null}, "structure": {"cell": {"a": 7.723, "b": 13.374, "c": 8.481, "beta": 107.66}, "sites": [["Tl", "2a", 0, 0, 0], ["Tl", "4g", 0, 0.3304, 0], ["Pm", "4h", 0, 0.1662, 0.5], ["Er", "2d", 0, 0.5, 0.5], ["Te", "4i", 0.2487, 0, 0.7207], ["Te", "8j", 0.235, 0.3375, 0.7179]], "relaxed_in": "r²SCAN+rVV10", "starting_structure": "a calculated one from the Alexandria database"}, "ground_state": {"method": "r²SCAN+rVV10", "program": "our DFT code", "energy_above_hull_meV_per_atom": 2, "magnetic_order_without_4f_moments": "none"}, "notes_on_the_results": {"notes": ["Its energy isn't settled. The electrons or holes that it frees crowd the bands of so small a supercell, which can make its energy far too high. In a supercell of 60 atoms that repeats every 13.1 Å, the calculation gave 4.57 eV for the vacancy, against hcp Er (space group P6_3/mmc; taken without spin, though weak 5d moments would lower that metal by about 20 meV per atom in r²SCAN with 4f frozen). That is after 1.49 eV was taken off, by an estimate, for electrons or holes that crowd the bands. A lone vacancy's energy in this crystal may be very different, so nothing here counts as a value. A learned potential (PET-OMat) gave DFT its first guess. Six further starting structures for DFT had a new bond between two of the vacancy's anions, or one anion moved into the empty site. Those gave no clearly lower form.", "The remaining notes are on the crystal's structure and ground state.", "The ground state's band edges weren't searched for again with spin–orbit coupling, so its gap with that may be too wide."]}, "run_times": {"this_property": ["The learned potential PET-OMat, relaxations of a supercell with a vacancy (59 atoms, 1 defect position): 39 s on 16 vCPUs (AMD EPYC).", "Our DFT code, r²SCAN+rVV10 relaxation in a fixed cell, 10 runs (6 k-points): from 38 s (60 atoms, 4 steps) to 5.4 min (59 atoms, 11 steps) on 16 vCPUs (Intel Xeon), summing to 26 min.", "Our DFT code, r²SCAN+rVV10 single point, 22 runs: from 17 s (12 atoms, 120 k-points) to 4.4 min (59 atoms, 6 k-points, spin-polarised) on 16 vCPUs, summing to 34 min.", "Our DFT code, r²SCAN+rVV10 single point (12 atoms, 30 k-points): 17 s on 4 vCPUs (Intel Xeon).", "Together these used 16 vCPU-hours.", "Its runs, timed or not, include those on the perfect crystal, but not any shared ones behind its element's energy."]}}